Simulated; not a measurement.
{"formula": "Y4PTeSe2", "space_group": "P2/m", "property": "Bader charges", "method": {"name": "r²SCAN+rVV10, with Bader's analysis of the density", "program": "our DFT code", "known_error": "In our tests on over 100 crystals, our DFT code's and VASP's mean charges of an element differed by 0.01 e in the median, and by about 0.3 e at most, in perchlorates, where our DFT code's match a calculation with all the electrons."}, "notes": ["Sites are numbered by element in the order of the structure's list, and are given only where an element's atoms differ by 0.05 e or more.", "A Bader charge is not an oxidation state: in a salt it's usually smaller, and in an alloy it also counts how the atoms share the space.", "Our own script averages the atoms' charges, and gives any maximum of the density on a bond between two like atoms of a non-metal or metalloid to those atoms.", "Electrons between the atoms, as in an electride, count as an atom's unless the density has a maximum there.", "The values leave out spin–orbit coupling."], "values": {"mean_charges_e": {"Y": 1.71, "P": -2.16, "Te": -1.48, "Se": -1.61}, "charges_of_unlike_sites_e": {"Y1": 1.68, "Y2": 1.74, "Se1": -1.71, "Se2": -1.5}, "mean_basin_volumes_Å3": {"Y": 16.1, "P": 31.4, "Te": 37.8, "Se": 32.5}}, "structure": {"cell": {"a": 7.08, "b": 4.089, "c": 7.263, "beta": 109.16}, "sites": [["Y", "2m", 0.2551, 0, 0.7813], ["Y", "2n", 0.238, 0.5, 0.2222], ["P", "1a", 0, 0, 0], ["Te", "1f", 0, 0.5, 0.5], ["Se", "1e", 0.5, 0.5, 0], ["Se", "1g", 0.5, 0, 0.5]], "relaxed_in": "r²SCAN+rVV10", "starting_structure": "a calculated one from the Alexandria database"}, "ground_state": {"method": "r²SCAN+rVV10", "program": "our DFT code", "energy_above_hull_meV_per_atom": 42, "magnetic_order": "none"}, "run_times": {"this_property": ["Our DFT code, r²SCAN+rVV10 single point with Bader charges (8 atoms, 420 k-points): 14 s on 16 vCPUs (AMD EPYC)."]}}